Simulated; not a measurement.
{"formula": "SnGe3O8", "space_group": "Immm", "property": "Seebeck coefficient against doping and temperature", "of": {"carriers": "electrons"}, "method": {"name": "Boltzmann equation at a constant relaxation time, on HSE06's bands with spin–orbit coupling, as our own script fitted them to its levels and r²SCAN's", "program": "The DFT code and BoltzTraP2 26.3.1"}, "notes": ["BoltzTraP2 interpolated the bands from 122 k-points that symmetry leaves distinct, and misses further points near the edges by about 1 meV.", "Each mass is that of one parabolic band with as many electrons and the same conductivity or Seebeck coefficient.", "The values without an axis are for grains of all orientations side by side.", "While one sign of carrier conducts, the coefficient depends on how the relaxation time changes with energy, and not on its length. The second set of values has scattering in proportion to the density of states, which in doped crystals missed measurements by more, nearly always falling short, and sometimes had the wrong sign.", "The highest power factor is sought among the dopings of 10¹⁷ to 10²¹ per cm³ that give the coefficient the carriers' own sign, and leave the Fermi level within 0.5 eV of the gap.", "Doping only moves the Fermi level in the static crystal's bands, which is crude at 10²¹ per cm³. Phonon drag and polarons are left out, and whether the crystal can be so doped or so heated isn't calculated.", "The remaining notes are on the crystal's structure and ground state.", "The gap of an oxide of Zn, Cd, In or tetravalent Sn in r²SCAN is often half the real one."], "caution": "Some of these results are doubtful; see the notes after them.", "values": {"net_doping_per_cm3": [1e+18, 1e+19, 1e+20, 1e+21], "seebeck_coefficient_microvolt_per_K": {"300 K": [-320, -141, -37, null], "600 K": [-409, -218, -73, null], "900 K": [-463, -269, -104, null]}, "seebeck_coefficient_with_scattering_by_density_of_states_microvolt_per_K": {"300 K": [-273, -104, -21, null], "600 K": [-361, -174, -43, null], "900 K": [-412, -220, -66, null]}, "seebeck_coefficient_by_axis_microvolt_per_K": {"a": {"300 K": [-321, -141, -37, null], "600 K": [-410, -219, -73, null], "900 K": [-463, -269, -104, null]}, "b": {"300 K": [-320, -141, -37, null], "600 K": [-410, -218, -73, null], "900 K": [-463, -269, -105, null]}, "c": {"300 K": [-320, -140, -37, null], "600 K": [-409, -218, -72, null], "900 K": [-462, -268, -104, null]}}, "conductivity_over_relaxation_time_1e18_per_ohm_m_s": {"300 K": [0.11, 1.1, 9.7, null], "600 K": [0.1, 1.0, 9.6, null], "900 K": [0.1, 1.0, 9.4, null]}, "conductivity_over_relaxation_time_by_axis_1e18_per_ohm_m_s": {"a": {"300 K": [0.13, 1.2, 11, null], "600 K": [0.12, 1.2, 11, null], "900 K": [0.12, 1.2, 11, null]}, "b": {"300 K": [0.1, 1.0, 9.4, null], "600 K": [0.1, 1.0, 9.3, null], "900 K": [0.098, 0.97, 9.1, null]}, "c": {"300 K": [0.094, 0.93, 8.4, null], "600 K": [0.091, 0.9, 8.3, null], "900 K": [0.088, 0.88, 8.2, null]}}, "fermi_level_above_the_conduction_band_bottom_eV": {"300 K": [-0.03, 0.06, 0.29, null], "600 K": [-0.12, 0.02, 0.28, null], "900 K": [-0.22, -0.03, 0.26, null]}, "conductivity_mass_in_electron_masses": {"300 K": [0.26, 0.26, 0.29, null], "600 K": [0.27, 0.27, 0.29, null], "900 K": [0.28, 0.28, 0.3, null]}, "seebeck_mass_in_electron_masses": {"300 K": [0.26, 0.26, 0.27, null], "600 K": [0.26, 0.26, 0.27, null], "900 K": [0.26, 0.26, 0.27, null]}, "highest_power_factor_over_relaxation_time_1e10_W_per_m_K2_s": {"300 K": 2.1, "600 K": 5.8, "900 K": 11}, "doping_at_that_power_factor_per_cm3": {"300 K": 1e+19, "600 K": 3e+19, "900 K": 6e+19}, "seebeck_coefficient_at_that_power_factor_microvolt_per_K": {"300 K": -131, "600 K": -135, "900 K": -134}, "gap_of_these_bands_eV": 3.28}, "structure": {"cell": {"a": 5.914, "b": 6.322, "c": 6.424}, "sites": [["Sn", "2a", 0, 0, 0], ["Ge", "2b", 0, 0.5, 0.5], ["Ge", "4f", 0.2527, 0.5, 0], ["O", "4i", 0, 0, 0.3144], ["O", "4j", 0.5, 0, 0.3107], ["O", "8n", 0.2667, 0.1998, 0]], "relaxed_in": "r²SCAN", "starting_structure": "an ordered model of a disordered alloy, made by putting other elements into a structure from the Materials Project or the Crystallography Open Database and relaxing it with the learned potential PET-OMat"}, "ground_state": {"method": "r²SCAN", "program": "dft", "energy_above_hull_meV_per_atom": 42, "magnetic_order": "none"}, "notes_on_the_results": {"notes": ["The bands are r²SCAN's, corrected by a fit to HSE06's own levels at 49 k-points. Near the edges the fit misses a point that is left out of it by about 3 meV, on average.", "The bands have a gap of 3.28 eV, against a gap of 2.10 eV in r²SCAN with spin–orbit coupling.", "Within 0.3 eV of their bottom, the conduction bands have minima at Γ (one valley).", "A null Seebeck coefficient at one doping is where the Fermi level would lie over 0.5 eV beyond the gap, which wasn't calculated."], "on_the_method": {"known_error": "In our only tests with gaps over 1 eV in r²SCAN, on three oxides and TiCoSb, whose gaps reach 2.2 eV, it fell short of all 14 measured coefficients, typically by a third."}}, "run_times": {"this_property": ["r²SCAN+SOC single point with band energies, 3 runs (12 atoms, 72 k-points): from 7 s (bands at 31 k-points) to 11 s (bands at 64 k-points) on 16 vCPUs (AMD EPYC), summing to 28 s.", "r²SCAN+SOC single point with band energies (12 atoms, 72 k-points, bands at 8 k-points): 12 s on 4 vCPUs (AMD EPYC).", "Gaussian-process model of a hybrid's correction to the bands, 3 runs: 1 s each on 4 vCPUs, summing to 3 s.", "HSE06+SOC single point with band energies, 2 runs (12 atoms, 3×3×3 k-mesh, light settings): 64 s (bands at 18 k-points) and 68 s (bands at 23 k-points) on 16 vCPUs (AMD EPYC).", "BoltzTraP2, band interpolation and Boltzmann transport (12 atoms, 7 bands, 122 irreducible k-points): 8 s on 4 vCPUs (AMD EPYC).", "BoltzTraP2, band interpolation and search for valleys (12 atoms, 7 bands, 122 irreducible k-points): 3 s on 4 vCPUs (AMD EPYC).", "Together these used 44 vCPU-minutes."]}}